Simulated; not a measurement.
{"material": "amorphous SiO₂/largely crystalline HfO₂ with an oxide layer of 50% Ga and 50% Y", "family": "dipole layers between amorphous silica and largely crystalline hafnia", "design": {"dopant": "Ga", "codopant": "Y", "share": 50}, "added_cations_1e14_per_cm2": {"Ga": 3.63, "Y": 3.63}, "method": "Learned potentials made this structure. NEP89 quenched the two films, and PET-MAD relaxed them, and then, with every mass set to 25 u, melted the middle of the stack at 5000 K, held it at 3200 K for 4.5 ps, cooled it to 1400 K in 9 ps and then to 100 K, and relaxed it. r²SCAN at 500 eV (PAW, Γ point, dipole correction) then relaxed it for up to 12 steps, towards 0.12 eV/Å. Atoms tagged 0 stayed where the potentials put them, and those tagged 2 moved as one body. The undoped stacks' and crystalline oxides' values were calculated beforehand in the DFT code, with the same PAW files. A threshold shift is the vacuum step of a blank, which is the same stack with a layer of HfO₂, less this stack's.", "check_against_measurements": "This method missed its check: for six elements, differences between mean shifts were 0.32 V off, where 0.25 was allowed and predicting no change gives 0.44. That supports a large change's direction, and not its size. The other quantities are unchecked. No measured shift was compared for Ga. Measured with Y alone, in other stacks: −0.14 V for 0.1 nm of its oxide, and −0.22 V for 0.7 nm (Zheng et al., IEEE Transactions on Electron Devices, 2022).", "limits": "There is no silicon channel, gate metal or fixed charge, and the layer was put at the interface by hand. The potentials have no explicit long-range electrostatics. PET-MAD's energies favour large dipoles more than r²SCAN's do, so it probably exaggerates differences between layers. The slab's free faces can set its gap. The melt's height is fixed by an assumed volume for each oxide, which the added thickness mostly repeats.", "note": "This is one small glass. Its step scatters from glass to glass by 0.6 to 1.2 V, depending on the layer, so only the mean of many is a prediction. A state's shares are as the DFT code divides it among the atoms, and another division would give other shares.", "zero_of_the_shifts": "The blank only adds HfO₂ to HfO₂, which should shift nothing, yet its vacuum step lies 0.26 ± 0.05 V from that of the stack with no layer, for an unknown cause. So the zero of these shifts is unsure by about that much, and those from the blank were mostly more negative than the measured ones. This layer's mean shift is negative from the blank and positive from the stack with no layer, so the calculation doesn't show which way it moves a threshold.", "threshold_shift_of_all_cells_V": {"mean": -0.249, "standard_error": 0.071, "cells": 126, "mean_from_the_stack_with_no_layer": 0.009}, "r2SCAN": {"vacuum_step_hafnia_less_silica_eV": 0.218, "slab_gap_eV": 3.395, "highest_filled_state_shares": {"O": 0.95, "Si": 0.0, "Hf": 0.05, "Y": 0.0, "Ga": 0.0}, "lowest_empty_state_shares": {"O": 0.6, "Si": 0.1, "Hf": 0.04, "Y": 0.05, "Ga": 0.2}, "threshold_shift_V": -1.607, "largest_force_left_eV_per_angstrom": 0.116, "dopants": {"Ga": {"effective_coordination_number": 3.86, "oxygen_bond_angstrom": 1.849, "share_of_its_oxygens_on_Si": 0.5, "share_of_its_oxygens_on_Hf": 0.43}, "Y": {"effective_coordination_number": 5.0, "oxygen_bond_angstrom": 2.258, "share_of_its_oxygens_on_Si": 0.56, "share_of_its_oxygens_on_Hf": 0.44}}, "Si_O_Si_bridges": 38, "oxygens_on_one_Si": 21, "O_O_bonds": 0}, "structure_from_the_learned_potentials": {"cell_angstrom": [10.5, 10.5, 29.0], "elements": "O O O Si O O Si Si O O O O O O Si O O Si Si O O O Si O O Si Si Si Si O O O Si Si O O O O O O O O O Si O Si O O O O O O Si Si Si O Si O Si O Si O O Si O Si Si O O O O O O O Hf O O O Hf O O O Hf O O O O Hf Hf Hf O Hf Hf Hf O Hf Hf O Hf O Hf Hf O O O Hf Hf O O O O O Hf O O O Hf O O O Hf Hf O Hf O Hf Hf O O O O O O O O O Hf O O O O O O O Y Y Ga O O O O Y Ga Y Ga O O O O O O O O Ga", "tags": "00101011101100111000011000001111010101111000110011001100011111110000110021212221121112122211212111211121221221111212221222212111111222112222121211111111111111111111", "positions_angstrom": [[1.993, 1.491, 8.864], [4.124, 2.274, 7.467], [1.268, 1.974, 13.472], [9.264, 4.665, 5.943], [5.996, 9.264, 10.343], [5.684, 2.677, 5.436], [4.844, 8.917, 9.174], [1.725, 8.742, 13.699], [7.881, 1.124, 10.026], [8.797, 4.752, 7.498], [5.301, 8.227, 16.96], [1.207, 5.706, 9.681], [2.145, 7.383, 7.928], [10.11, 0.345, 8.62], [6.138, 6.194, 9.582], [8.758, 9.248, 10.2], [3.276, 3.772, 9.645], [0.971, 0.713, 7.857], [4.201, 2.12, 5.862], [4.209, 0.537, 5.5], [8.827, 8.846, 5.953], [4.502, 2.024, 12.946], [8.644, 10.486, 9.184], [0.707, 1.694, 6.574], [6.186, 9.282, 5.932], [2.077, 8.446, 6.695], [9.853, 7.606, 6.263], [4.667, 9.713, 6.32], [8.938, 5.213, 14.652], [7.014, 2.823, 11.936], [5.359, 5.689, 10.862], [6.613, 4.883, 8.749], [0.854, 7.152, 8.892], [1.047, 6.167, 15.094], [7.365, 2.613, 7.567], [5.24, 7.372, 8.758], [4.688, 10.034, 7.909], [4.471, 4.628, 13.883], [4.834, 7.391, 13.304], [0.865, 8.332, 9.974], [10.015, 6.459, 14.592], [10.065, 7.369, 7.889], [2.804, 2.816, 5.289], [7.881, 3.848, 8.484], [3.481, 9.032, 10.063], [8.237, 2.371, 10.989], [1.689, 9.894, 7.299], [1.978, 3.761, 7.566], [2.193, 8.268, 12.195], [6.752, 0.571, 13.087], [3.549, 8.567, 6.019], [7.71, 10.076, 7.956], [6.127, 2.078, 13.136], [2.156, 4.634, 10.493], [2.926, 2.761, 8.434], [8.186, 3.61, 5.27], [1.425, 3.113, 6.18], [7.463, 7.027, 10.06], [7.454, 8.477, 10.757], [7.432, 8.573, 12.345], [5.398, 8.314, 18.66], [4.206, 7.829, 19.73], [9.435, 3.05, 18.05], [2.023, 9.082, 10.814], [9.304, 6.249, 5.526], [7.235, 2.443, 5.944], [7.643, 9.903, 6.345], [7.726, 0.898, 5.654], [8.61, 3.513, 9.885], [2.888, 5.254, 11.809], [0.268, 4.088, 5.61], [0.856, 7.983, 5.711], [8.262, 4.866, 23.678], [9.229, 8.338, 20.135], [1.718, 3.113, 23.302], [3.949, 3.061, 17.914], [8.26, 1.367, 23.673], [0.247, 10.114, 21.916], [9.633, 8.363, 22.203], [7.006, 1.444, 19.529], [3.014, 2.822, 15.228], [0.245, 3.115, 21.914], [5.344, 1.36, 18.422], [9.24, 4.156, 13.432], [1.105, 5.825, 16.657], [2.97, 10.121, 21.718], [7.158, 0.407, 17.166], [1.719, 10.114, 23.304], [1.719, 6.613, 23.297], [6.97, 6.614, 23.305], [6.493, 9.091, 14.792], [5.409, 4.744, 18.488], [4.385, 8.366, 22.2], [1.142, 10.162, 18.568], [3.013, 8.366, 23.67], [2.726, 3.028, 19.577], [8.345, 10.156, 19.518], [6.302, 3.092, 17.33], [6.966, 3.113, 23.302], [6.47, 2.734, 14.623], [2.708, 3.646, 13.328], [2.52, 6.667, 19.723], [0.57, 1.365, 23.73], [4.904, 9.963, 18.525], [3.013, 4.863, 23.668], [9.633, 1.364, 22.202], [4.883, 3.416, 15.737], [5.822, 8.368, 23.73], [5.495, 3.113, 21.912], [1.595, 4.886, 19.127], [6.996, 4.562, 19.616], [4.279, 1.73, 20.075], [8.34, 3.022, 19.707], [2.972, 6.616, 21.714], [6.064, 6.636, 18.609], [5.498, 6.616, 21.915], [4.38, 1.363, 22.202], [0.572, 4.867, 23.728], [1.439, 3.399, 11.344], [8.221, 10.114, 21.719], [6.968, 10.114, 23.302], [9.631, 4.864, 22.203], [8.263, 8.364, 23.676], [10.253, 4.952, 17.907], [0.572, 8.361, 23.728], [7.97, 6.709, 19.578], [2.8, 0.81, 15.329], [4.642, 0.865, 16.103], [1.568, 4.895, 14.218], [4.919, 5.231, 16.526], [6.887, 8.665, 19.349], [8.22, 6.614, 21.72], [0.247, 6.614, 21.908], [5.821, 4.864, 23.727], [9.771, 10.149, 18.142], [4.049, 4.925, 19.977], [4.384, 4.864, 22.198], [5.819, 1.364, 23.728], [2.966, 3.11, 21.715], [3.012, 1.366, 23.678], [9.467, 4.886, 20.038], [8.217, 3.118, 21.718], [1.617, 1.475, 19.246], [5.499, 10.115, 21.909], [8.559, 9.77, 13.9], [5.283, 9.445, 12.865], [9.931, 2.534, 13.684], [3.002, 9.81, 14.017], [9.432, 1.317, 20.191], [8.971, 6.414, 17.944], [9.269, 4.329, 15.994], [5.758, 6.85, 15.24], [4.553, 5.855, 12.431], [8.165, 2.289, 16.368], [5.887, 9.893, 16.353], [1.566, 8.255, 19.166], [0.259, 9.387, 13.745], [1.598, 0.095, 11.08], [7.47, 5.836, 14.647], [1.839, 0.012, 16.755], [1.933, 7.483, 14.704], [9.154, 1.264, 14.699], [9.583, 1.875, 11.837], [0.956, 1.632, 11.609]]}, "structure_after_r2SCAN": {"cell_angstrom": [10.5, 10.5, 29.0], "elements": "O O O Si O O Si Si O O O O O O Si O O Si Si O O O Si O O Si Si Si Si O O O Si Si O O O O O O O O O Si O Si O O O O O O Si Si Si O Si O Si O Si O O Si O Si Si O O O O O O O Hf O O O Hf O O O Hf O O O O Hf Hf Hf O Hf Hf Hf O Hf Hf O Hf O Hf Hf O O O Hf Hf O O O O O Hf O O O Hf O O O Hf Hf O Hf O Hf Hf O O O O O O O O O Hf O O O O O O O Y Y Ga O O O O Y Ga Y Ga O O O O O O O O Ga", "tags": "00101011101100111000011000001111010101111000110011001100011111110000110021212221121112122211212111211121221221111212221222212111111222112222121211111111111111111111", "positions_angstrom": [[1.993, 1.491, 8.864], [4.124, 2.274, 7.467], [1.138, 2.074, 13.515], [9.264, 4.665, 5.943], [5.967, 9.308, 10.34], [5.684, 2.677, 5.436], [4.819, 8.936, 9.194], [1.581, 8.897, 13.678], [7.868, 1.136, 10.023], [8.797, 4.752, 7.498], [4.983, 8.426, 16.899], [1.156, 5.696, 9.641], [2.145, 7.383, 7.928], [10.11, 0.345, 8.62], [6.118, 6.209, 9.606], [8.725, 9.257, 10.208], [3.246, 3.768, 9.653], [0.971, 0.713, 7.857], [4.201, 2.12, 5.862], [4.209, 0.537, 5.5], [8.827, 8.846, 5.953], [4.384, 2.151, 12.888], [8.637, 10.492, 9.191], [0.707, 1.694, 6.574], [6.186, 9.282, 5.932], [2.077, 8.446, 6.695], [9.853, 7.606, 6.263], [4.667, 9.713, 6.32], [8.724, 5.343, 14.557], [6.916, 2.883, 11.871], [5.301, 5.675, 10.848], [6.633, 4.914, 8.757], [0.854, 7.152, 8.892], [0.817, 6.327, 15.032], [7.365, 2.613, 7.567], [5.219, 7.392, 8.78], [4.688, 10.034, 7.909], [4.312, 4.753, 13.851], [4.736, 7.505, 13.231], [0.861, 8.36, 9.94], [9.792, 6.601, 14.496], [10.065, 7.369, 7.889], [2.804, 2.816, 5.289], [7.881, 3.848, 8.484], [3.45, 9.083, 10.08], [8.172, 2.398, 10.989], [1.689, 9.894, 7.299], [1.978, 3.761, 7.566], [2.08, 8.358, 12.205], [6.634, 0.694, 13.076], [3.549, 8.567, 6.019], [7.71, 10.076, 7.956], [6.003, 2.199, 13.1], [2.106, 4.639, 10.469], [2.926, 2.761, 8.434], [8.186, 3.61, 5.27], [1.425, 3.113, 6.18], [7.409, 7.058, 10.144], [7.407, 8.527, 10.803], [7.367, 8.701, 12.382], [5.088, 8.531, 18.599], [3.891, 8.056, 19.657], [9.153, 3.28, 18.019], [1.972, 9.146, 10.809], [9.304, 6.249, 5.526], [7.235, 2.443, 5.944], [7.643, 9.903, 6.345], [7.726, 0.898, 5.654], [8.607, 3.514, 9.878], [2.812, 5.334, 11.75], [0.268, 4.088, 5.61], [0.856, 7.983, 5.711], [7.923, 5.112, 23.63], [8.919, 8.576, 20.066], [1.379, 3.359, 23.254], [3.688, 3.292, 17.868], [7.921, 1.613, 23.625], [-0.093, 10.36, 21.868], [9.294, 8.609, 22.155], [6.713, 1.676, 19.464], [2.829, 3.01, 15.189], [-0.095, 3.361, 21.866], [5.045, 1.58, 18.391], [9.088, 4.278, 13.354], [0.833, 5.996, 16.596], [2.63, 10.367, 21.67], [6.889, 0.577, 17.124], [1.379, 10.36, 23.256], [1.38, 6.859, 23.249], [6.63, 6.86, 23.257], [6.291, 9.239, 14.787], [5.119, 4.958, 18.443], [4.045, 8.612, 22.152], [0.85, 10.396, 18.48], [2.674, 8.612, 23.622], [2.43, 3.276, 19.518], [8.046, 10.388, 19.459], [6.06, 3.277, 17.284], [6.626, 3.359, 23.254], [6.32, 2.875, 14.576], [2.543, 3.811, 13.314], [2.207, 6.898, 19.672], [0.231, 1.611, 23.682], [4.592, 10.182, 18.448], [2.674, 5.109, 23.62], [9.293, 1.61, 22.154], [4.705, 3.575, 15.69], [5.482, 8.614, 23.682], [5.155, 3.359, 21.864], [1.275, 5.111, 19.081], [6.681, 4.778, 19.57], [3.978, 1.972, 20.026], [8.043, 3.258, 19.67], [2.632, 6.862, 21.666], [5.764, 6.858, 18.555], [5.158, 6.862, 21.867], [4.041, 1.609, 22.154], [0.232, 5.113, 23.68], [1.367, 3.425, 11.329], [7.881, 10.36, 21.671], [6.629, 10.36, 23.254], [9.291, 5.11, 22.155], [7.924, 8.61, 23.628], [9.952, 5.17, 17.858], [0.233, 8.607, 23.68], [7.669, 6.948, 19.519], [2.539, 1.001, 15.24], [4.386, 1.072, 16.037], [1.377, 5.076, 14.146], [4.732, 5.401, 16.454], [6.581, 8.896, 19.275], [7.88, 6.86, 21.672], [-0.092, 6.86, 21.86], [5.481, 5.11, 23.679], [9.48, 10.418, 18.066], [3.734, 5.164, 19.914], [4.044, 5.11, 22.15], [5.48, 1.61, 23.68], [2.627, 3.356, 21.667], [2.672, 1.612, 23.63], [9.146, 5.135, 19.977], [7.877, 3.364, 21.67], [1.352, 1.714, 19.13], [5.16, 10.361, 21.861], [8.418, 9.906, 13.958], [5.168, 9.572, 12.868], [9.775, 2.672, 13.703], [2.857, 9.954, 13.992], [9.126, 1.55, 20.135], [8.65, 6.622, 17.863], [9.038, 4.476, 15.909], [5.586, 7.018, 15.222], [4.482, 5.938, 12.4], [7.943, 2.422, 16.374], [5.597, 10.088, 16.321], [1.276, 8.49, 19.082], [0.128, 9.579, 13.68], [1.547, 0.166, 11.061], [7.25, 5.956, 14.526], [1.548, 0.237, 16.658], [1.716, 7.65, 14.704], [8.997, 1.412, 14.719], [9.495, 1.93, 11.876], [0.864, 1.66, 11.676]]}, "run_times": ["melt and quench of 2 cells with the learned potential PET-MAD, 64 runs (164 atoms): 1,965 to 5,488 s each on 4 vCPUs (AMD EPYC, Intel Xeon).", "r²SCAN relaxation, 127 runs (164 atoms): 103 to 983 s each on 16 vCPUs (AMD EPYC, Intel Xeon).", "HSE06 single point, 4 runs (164 atoms): 441 to 606 s each on 16 vCPUs (AMD EPYC)."]}